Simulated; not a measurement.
{"formula": "CuC3NH4I", "space_group": "P-1", "property": "large polarons", "method": {"name": "r²SCAN+rVV10, by Fröhlich's model and Feynman's solution of it, from the band masses, the Born charges and the vibrations at Γ, with the response to a field in r²SCAN", "program": "dft", "known_error": "In our tests on six simple semiconductors and halides, the electrons' coupling lay within 20% of the value that follows from measurements in five (listed by Devreese, arXiv:cond-mat/0004497) and was half of it in CuCl (whose measured phonon we took from memory), and holes, edges of d or f bands and compounds of Pb, Bi or Po weren't tested."}, "notes": ["Spin–orbit coupling is left out. Where an edge is made of the levels of I, other than s levels, it can change that carrier's mass severalfold, and the other values change with the mass.", "Masses are in electron masses, at the polar phonons' energy from each band edge, and α is the Fröhlich coupling. The model leaves out short-range forces, which can trap a carrier whatever its α.", "Here k is in the reciprocal vectors of the cell that is given.", "The remaining notes are on the crystal's structure and ground state.", "Another structure of this formula may hold other molecules, as an isomer does, and then isn't a form of the same compound.", "r²SCAN binds monovalent Cu in halides too weakly against divalent Cu and the metal, by 0.3 to 0.5 eV for each Cu atom in our tests against measurement. So it makes the real CuCl, CuBr and CuI unstable, and halides with less Cu too stable.", "r²SCAN+rVV10 puts Cu's and Ag's filled d levels too high, so such a compound's gap is typically 0.6 to 1.1 eV too narrow, and can close."], "caution": "Some of these results are doubtful; see the notes after them.", "values": {"electron_frohlich_coupling": 2.46, "electron_polaron_binding_meV": 43, "electron_polaron_mass_m_e": 7.8, "hole_frohlich_coupling": 1.75, "hole_polaron_binding_meV": 31, "hole_polaron_mass_m_e": 3.9, "mean_longitudinal_polar_phonon_meV": 17}, "structure": {"cell": {"a": 4.204, "b": 7.983, "c": 8.173, "alpha": 111.43, "beta": 102.87, "gamma": 93.07}, "sites": [["N", "2i", 0.1155, 0.1502, 0.1651], ["H", "2i", 0.1502, -0.0078, 0.7299], ["H", "2i", 0.2705, 0.4176, 0.032], ["H", "2i", 0.3819, 0.6455, 0.8532], ["H", "2i", 0.5077, 0.2731, 0.9037], ["Cu", "2i", 0.2769, 0.3587, 0.404], ["C", "2i", 0.0817, 0.9958, 0.8513], ["C", "2i", 0.1998, 0.1461, 0.0137], ["C", "2i", 0.4131, 0.3055, 0.0239], ["I", "2i", 0.1716, 0.6832, 0.407]], "relaxed_in": "r²SCAN+rVV10", "starting_structure": "a measured one from the Crystallography Open Database"}, "ground_state": {"method": "r²SCAN+rVV10", "program": "dft", "energy_above_hull_meV_per_atom": 189, "magnetic_order": "none"}, "notes_on_the_results": {"notes": ["ε∞ is 4.21 and ε₀ is 5.02, and 1/ε∞ − 1/ε₀, as a mean over directions, is 0.0388. The longitudinal polar modes that screen most lie between 10 and 29 meV.", "Electrons, at the zone-boundary point k = (0.5, 0, −0.5): the conductivity mass is 3.6, and α uses ⟨√m⟩² = 5.5. Summed over the polar modes, α is 2.46, and with a mean phonon of 17 meV the length √(ħ/2mω) is 6.4 Å. The polaron is bound by 43.2 meV, and its mass is 7.8. With the band's anisotropy, the coupling adds to the polaron's mass, to first order, as α = 3.47 would in a round band. By direction and band, the masses run from about 1.8 to 74 or more, so one mass stands for them only roughly.", "Holes, at the zone-boundary point k = (0, 0, 0.5): the conductivity mass is 2.4, and α uses ⟨√m⟩² = 2.8. Summed over the polar modes, α is 1.75, and with a mean phonon of 17 meV the length √(ħ/2mω) is 8.9 Å. The polaron is bound by 31.2 meV, and its mass is 3.9. With the band's anisotropy, the coupling adds to the polaron's mass, to first order, as α = 2.51 would in a round band. By direction and band, the masses run from about 1.1 to 9.8 or more, so one mass stands for them only roughly.", "Each band within 0.12 eV of an edge is calculated out to 0.4 Å⁻¹ from it, and interpolated smoothly between the calculated directions. The conductivity mass is from the carriers' mean squared speed in those bands, by Boltzmann's weights. Their kT is set to two fifths of the phonons' energy, so that a parabolic band's current would be carried at that energy.", "For the coupling and the range of masses, a band is taken as a parabola in each direction, which understates α and the polaron's mass where it flattens further out. Where it doesn't reach the phonons' energy, the parabola is fitted where it comes nearest to that, and is rough. In the coupling, a split-off band counts by its Boltzmann factor at 300 K, or is left out if it's over 0.04 eV away and flat in some direction. A polaron's mass is the conductivity mass times the factor that Feynman's whole solution gives for the ellipsoid that best fits its band.", "With so narrow a calculated gap, ε∞ and a light band's mass can be far off, and the polarons' values with them.", "The remaining notes are on the crystal's structure and ground state.", "Its volume ends 6% smaller than in the measured structure from which it began. The calculation leaves out thermal and zero-point expansion.", "Another structure of this formula, a measured one (COD 7217320) in space group Pcca, lies 5 meV per atom below the crystal."]}, "run_times": {"this_property": ["r²SCAN+rVV10 finite-difference Γ-point phonons with their ground state (20 atoms, 112 k-points): 4.6 min on 16 vCPUs (AMD EPYC).", "r²SCAN DFPT permittivity and Born charges with their ground state (20 atoms, 112 k-points, further k-points of its own for the field's response): 46 s on 16 vCPUs (Intel Xeon).", "r²SCAN+rVV10 single point with band energies, 5 runs (20 atoms, 48 k-points): from 4 s (bands at 15 k-points) to 14 s (bands at 189 k-points) on 16 vCPUs, summing to 35 s.", "r²SCAN+rVV10 single point with band energies (20 atoms, 48 k-points, bands at 190 k-points): 68 s on 4 vCPUs (Intel Xeon).", "Together these used 99 vCPU-minutes."]}}